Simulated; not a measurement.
{"formula": "KAgHfTe2Se", "space_group": "P2_1/m", "property": "point defect", "of": {"defect": "N on Te's site", "site": ["Te", "2e", 0.4067, 0.25, 0.6268]}, "method": {"name": "r²SCAN+rVV10 supercell at one k-point, searched from several starting structures in PBEsol, corrected for its size, and set against HSE06's band edges", "program": "VASP 6.6.1, with our DFT code for the band edges and the permittivity, and pydefect 0.10.1 for the correction", "known_error": "Twenty-four acceptors' levels were 0.26 eV from measured ones on average, and mostly too deep; formation energies were 0.5 eV off for Schottky and Frenkel pairs, nearly all in halides, and a like calculation of neutral oxygen vacancies was 0.8 eV off."}, "notes": ["N₂ is taken as no richer than at 1000 K and 1 bar, and all else is at 0 K.", "Only the nearest neighbours are listed, so longer bonds may be left out.", "The remaining notes are on the crystal's structure and ground state.", "r²SCAN+rVV10 puts Cu's and Ag's filled d levels too high, so such a compound's gap is typically 0.6 to 1.1 eV too narrow, and can close."], "caution": "Some of these results are doubtful; see the notes after them.", "structure": {"cell": {"a": 8.557, "b": 4.096, "c": 10.297, "beta": 109.94}, "sites": [["K", "2e", 0.2404, 0.25, 0.2254], ["Ag", "2e", 0.4261, 0.25, 0.8989], ["Hf", "2e", 0.8219, 0.25, 0.3454], ["Te", "2e", 0.4067, 0.25, 0.6268], ["Te", "2e", 0.7803, 0.25, 0.0597], ["Se", "2e", 0.9594, 0.25, 0.627]], "relaxed_in": "r²SCAN+rVV10", "starting_structure": "a calculated one from the Open Quantum Materials Database"}, "values": {"host_band_gap_eV": 0.62, "stable_charges": [0, -1], "transition_levels": [{"charges": "0/-1", "above_valence_band_eV": 0.03, "below_conduction_band_eV": 0.59, "kind": "shallow acceptor"}], "formation_energy_with_fermi_level_at_valence_band_top_eV": {"0": 1.76, "-1": 1.79}, "formation_energy_with_fermi_level_in_mid_gap_eV": 1.48, "growth_for_these_energies": {"favours_the_defect": "most", "chemical_potentials_from_elements_at_0_K_eV": {"N": -1.28, "Te": -0.07}, "in_equilibrium_with": ["solid HfSe₂ from the Materials Project", "solid K₂Te₃ from the Materials Project", "solid KAg₃Te₂ from the Materials Project", "solid K₂HfSe₃ from OQMD", "solid Hf₂N₂Se (structure by analogy)"]}}, "ground_state": {"method": "r²SCAN+rVV10", "program": "our DFT code", "energy_above_hull_meV_per_atom": 0, "magnetic_order": "none"}, "notes_on_the_results": {"notes": ["Charges from +1 to −1 were calculated, in a supercell of 48 atoms whose images lie 10.9 Å apart. There, at one mean-value k-point, away from Γ, VASP relaxed nine defect structures with PBEsol, and then, with r²SCAN+rVV10, the best at each charge that the defect held. A relaxation stops, often at its first step in the second functional, once it is predicted to gain under 4 meV more in the first or 8 meV in the second, and that gain is counted. One that runs out of steps may have up to 50 meV left. The size correction (after Kumagai and Oba) uses a static permittivity of 9 to 25 by axis, from our DFT code's perturbation theory with r²SCAN. That functional gives this crystal a direct gap of only 0.35 eV, so the permittivity is a rough one, from a coarse k-mesh that avoids the points of high symmetry. Of two sites it is on the one that is lowest at a charge of −1, by 1.55 eV in PBEsol. Its other charges were started only there, and on another site its levels may differ.", "Aligned by the mean electrostatic potential, HSE06's valence-band top lies 0.20 eV below r²SCAN+rVV10's, and its conduction-band bottom 0.16 eV above r²SCAN+rVV10's, whose gap is 0.27 eV with the supercell's settings. These values leave out spin–orbit coupling, which narrows the ground state's gap by 0.04 eV. Unless it is said below, a deep level stays put while those edges move, so its depth changes by that edge's shift.", "The level (0/−1) is shallow: no deeper state of its hole was found by a search that began in PBEsol, and a hydrogen-like model with a calculated band mass of 0.44 free-electron masses binds it by roughly 0.028 eV.", "At a charge of −1, it has 2 Hf at 1.97 Å and 1 Ag at 2.36 Å, where Te had 1 Ag at 2.75 Å, 2 Hf at 2.91 Å and 2 K at 3.53 Å (of which 2 K are now 3.99 Å away), and lies 0.9 Å off the site.", "With the Fermi level at the valence-band top, the formation energy is 2.72 eV at a charge of +1. By these runs that charge is never stable, and in a larger cell the defect may not keep it."]}, "run_times": {"this_property": ["Our DFT code, r²SCAN single point, 2 runs (12 atoms): 18 s (32 k-points) and 43 s (120 k-points) on 4 vCPUs (Intel Xeon).", "Our DFT code, r²SCAN single point with band energies, 2 runs (12 atoms, 72 k-points): 15 s (bands at 120 k-points) and 21 s (bands at 37 k-points) on 16 vCPUs.", "Our DFT code, r²SCAN single point with band energies (12 atoms, 70 k-points, bands at 4 k-points): 27 s on 4 vCPUs (Intel Xeon).", "Our DFT code, HSE06 single point with band energies, 2 runs (12 atoms, 48 k-points): 6.0 min (bands at 3 k-points) and 6.5 min (bands at 5 k-points) on 16 vCPUs (Intel Xeon).", "Our DFT code, HSE06 single point (12 atoms, 48 k-points): 2.9 min on 16 vCPUs (Intel Xeon).", "Our DFT code, r²SCAN DFPT permittivity and Born charges with their ground state (12 atoms, 30 k-points): 5.8 min on 16 vCPUs (Intel Xeon).", "Our DFT code, r²SCAN DFPT Γ-point phonons with their ground state (12 atoms, 30 k-points): 23 min on 16 vCPUs (Intel Xeon).", "pydefect, finite-size charge corrections, 9 runs: 2 to 4 s each on 4 vCPUs (Intel Xeon), summing to 25 s.", "Its runs, timed or not, include those on the perfect crystal, and any on an element, but not those behind its hull of competing phases."]}}